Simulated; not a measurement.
{"formula": "RbKAuSb", "space_group": "Ama2", "property": "electric field gradients and quadrupole couplings", "method": {"name": "r²SCAN+rVV10", "program": "dft", "known_error": "These runs use's own PAW data, which differ from the ground state's."}, "notes": ["The gradients are for atoms at rest. Vzz is the tensor's principal value of largest size. A coupling is the size of eQVzz/h, for the isotope's tabulated quadrupole moment Q (Stone, IAEA, INDC(NDS)-0833, 2021).", "Spin–orbit coupling is left out, which can move the gradients at and beside Au and Sb. In our tests it moved some heavy elements' by next to nothing, and Bi's in Bi₂Se₃ by over half.", "The remaining notes are on the crystal's structure and ground state.", "The gap in r²SCAN+rVV10 is typically 20 to 30% too narrow, by our tests."], "caution": "The crystal's structure or ground state is in some doubt; see the notes after the results.", "values": {"sites": {"Rb": {"Vzz_1e21_V_per_m2": -1.74, "asymmetry": 0.31, "isotope": "87Rb", "quadrupole_coupling_size_MHz": 5.61, "highest_NQR_line_MHz": 2.85}, "K": {"Vzz_1e21_V_per_m2": -0.59, "asymmetry": 0.51, "isotope": "39K", "quadrupole_coupling_size_MHz": 0.857, "highest_NQR_line_MHz": 0.447}, "Au": {"Vzz_1e21_V_per_m2": -49.1, "asymmetry": 0.01, "Vzz_axis": "towards a neighbouring Sb", "isotope": "197Au", "quadrupole_coupling_size_MHz": 649, "highest_NQR_line_MHz": 324}, "Sb": {"Vzz_1e21_V_per_m2": -13.8, "asymmetry": 0.02, "isotope": "121Sb", "quadrupole_coupling_size_MHz": 182, "highest_NQR_line_MHz": 54.5}}}, "structure": {"cell": {"a": 6.635, "b": 7.874, "c": 10.66}, "sites": [["Rb", "4b", 0.25, 0.1708, 0], ["K", "4b", 0.25, 0.1703, 0.3366], ["Au", "4a", 0, 0, 0.677], ["Sb", "4b", 0.25, 0.2631, 0.6676]], "relaxed_in": "r²SCAN+rVV10", "starting_structure": "a calculated one from the Open Quantum Materials Database"}, "ground_state": {"method": "r²SCAN+rVV10", "program": "dft", "energy_above_hull_meV_per_atom": 6, "magnetic_order": "none"}, "notes_on_the_results": {"notes": ["Among the atoms of Au, Vzz lies along 2 different directions.", "By Löwdin's projections in the DFT code, Au's d orbitals hold 9.80 electrons, and dxy + dx²−y² − (dxz + dyz)/2 − dz² is +0.14, with z along the axis of Vzz. These counts move charge from anions to cations, so they compare only between sites with like neighbours, and to about 0.03 electron. A positive imbalance makes Vzz more positive, but uneven p orbitals, which aren't counted, often outweigh it.", "The gradient at Au is less sure than the known error says. Those of linear gold(I) were 11 to 38% too small, and those of square-planar gold(III) up to 1.9 mm/s off, most of all where the measured one is near zero.", "The remaining notes are on the crystal's structure and ground state.", "The crystal lies 6 meV per atom above another structure of this formula, one from OQMD in space group P2_1/m."]}, "run_times": {"this_property": ["r²SCAN+rVV10 single point with electric field gradients (8 atoms, 144 k-points): 34 s on 4 vCPUs (Intel Xeon).", "r²SCAN+rVV10 single point (8 atoms, 144 k-points): 29 s on 4 vCPUs (Intel Xeon).", "Together these used 4.2 vCPU-minutes."]}}